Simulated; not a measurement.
{"subject": "Diffusion of Th along the Σ3 (112)[1-10] symmetric tilt boundary of Ir (fcc)", "series": ["Solutes and the host's own atoms diffusing along the Σ3 (112)[1-10] symmetric tilt boundary of Ir (fcc), in which the moving element changes", "Diffusion of Th along grain boundaries of Ir (fcc), in which the boundary changes", "Diffusion of Th along the Σ3 (112)[1-10] symmetric tilt boundary of metals, in which the host changes"], "method": "Plane-wave PAW r²SCAN, at a cutoff of 570 eV, with no spin–orbit coupling, zero-point energy, tunnelling or entropy. The periodic cell has 128 sites and one defect, 8.6 Å from its images. Its size is fixed, as are the atoms at its second boundary, 12.8 Å away. The perfect crystal's cell has 108 sites, and meshes that are about as dense. A learned potential proposed the defect's forms and the hops between them, some of several atoms at once, within about 4.5 Å of the boundary. An optimiser of ours then relaxed on r²SCAN's forces the forms that might be lowest, and the forms and saddles of the lowest routes, aiming at 0.03 eV/Å, on 5 k-points and with a Gaussian smearing of 0.25 eV. Those runs had no spin. It passed by those of the host's hops that the potential, corrected by the case's DFT results, put about 0.3 eV or more under their route's top. Hops in which atoms pass from site to site in a ring round the cell were left out. Each relaxed hop was traced from end to end, in steps that move no atom by more than about 1 Å, so a short one may have no points but its ends and its top. No frequencies were calculated. Each energy is a single point on 31 k-points, with a search for lower electronic states, extrapolated from a smearing of 0.15 eV. There the program solves a few k-points and interpolates to the rest, and the search's trials take a coarser mesh. The other methods are such single points on r²SCAN's deciding structures, on 31 k-points, scaled to their own volume of Ir: PBEsol (330 eV, lengths × 0.9959) and RPBE (330 eV, lengths × 1.011). Lengths, charges and moments are r²SCAN's. A route is a chain of hops that carries Th on without end, at least partly along the named direction, and its migration barrier is its highest point over that defect's lowest form. A guest and its vacancy or extra atom travel together, within about half the cell's width, so routes on which they part are left out. Each activation energy counts from the lowest state in its own cell, so where the boundary binds the mover it can have a higher one than the crystal and still carry more. An activation energy adds the cost of forming that defect from the lowest state of Th in the same cell, with the host's atoms taken from or given to the perfect crystal.", "known_errors": "In random cases without a gap, a second search, twice as hard and on another potential, changed the easiest direction's value by 0.03 eV on average (2% of the mean value), and by over 0.1 eV in 4 of 32, and the other direction's by 0.02 eV on average (1% of the mean value), and by over 0.1 eV in 3 of 32. In tests, mostly of metals' grain boundaries, a new search in a cell of about twice the area changed the easiest direction's value by 0.15 eV on average (8% of the mean value), and by over 0.1 eV in 7 of 12, and the other direction's by 0.13 eV on average (6% of the mean value), and by over 0.1 eV in 3 of 11. One ordered boundary or interface at 0 K isn't a real one, which is more disordered and has many routes.", "lab_check": "This sort missed its lab check, of activation energies in metals. Differences between guests in one metal were off by 0.41 eV, or 148% of their measured size. Differences between metals' self-diffusion were off by 0.50 eV, or 54% of their measured size. Most guests' measurements are of the triple product, which includes segregation, and were compared with the route's top over the guest in the perfect crystal. The median of three of our higher-energy boundaries stood for a polycrystal. Each was taken in its easiest direction, though a real polycrystal needs the harder ones too.", "clean_boundary": {"method": "r²SCAN", "crystal": "fcc", "sigma": 3, "disorientation_deg": 60.0, "energy_J_m2": 0.97, "excess_volume_A": 0.23, "work_of_separation_J_m2": 4.98, "roomiest_hole_radius_A": 2.07, "roomiest_hole_radius_in_the_bulk_A": 1.92, "repeat_in_coincidence_cells": 1, "found_by": "A search of 2,336 trials on interatomic potentials, ranked by the learned PET-MAD, varied the grains' slide, the boundary's number of atoms and its repeat, at the crystal's composition. r²SCAN relaxed the lowest candidates, and this is the lowest of those that ended soundly, or the simplest that ties with it."}, "doubts": ["Some of these results are doubtful; see the notes after them."], "in_the_perfect_crystal": [{"defect": "Th on a site", "searched": {"PET-MAD": {"starts": 5, "forms": 1}, "r²SCAN": {"forms": 1}}, "forms": [{"form": "A", "Th": {"neighbours_A": {"Ir": [2.81, 2.81, 2.81, 2.81, 2.81, 2.81, 2.81, 2.81, 2.81, 2.81, 2.81, 2.81]}, "next_atom_beyond_those_A": 3.84, "Voronoi_volume_A3": 15.7, "from_the_nearest_Ir_site_A": 0.0, "Bader_charge_e": 1.69}, "over_the_lowest_form_eV": {"r²SCAN": 0.0}}], "lowest_form_over_the_lowest_state_of_Th_here_eV": {"r²SCAN": 0.0, "PBEsol": 0.0, "RPBE": 0.0}}, {"defect": "Th in place of Ir, with one Ir vacancy", "searched": {"PET-MAD": {"starts": 20, "forms": 4, "paths": 8}, "r²SCAN": {"forms": 2, "paths": 2}}, "forms": [{"form": "A", "Th": {"neighbours_A": {"Ir": [2.68, 2.68, 2.69, 2.69, 2.84, 2.85, 3.01, 3.01, 3.01, 3.01, 3.19, 3.48, 3.48]}, "next_atom_beyond_those_A": 3.87, "Voronoi_volume_A3": 18.1, "from_the_nearest_Ir_site_A": 0.49, "Bader_charge_e": 1.76}, "emptiest_Ir_site_before_it_was_emptied": {"neighbours_A": {"Ir": [2.72, 2.72, 2.72, 2.72, 2.72, 2.72, 2.72, 2.72, 2.72, 2.72, 2.72, 2.72]}, "next_atom_beyond_those_A": 3.84, "Voronoi_volume_A3": 14.2}, "nearest_atom_to_that_site_now_A": 2.23, "Th_to_that_A": 2.23, "over_the_lowest_form_eV": {"r²SCAN": 0.0}}, {"form": "B", "Th": {"neighbours_A": {"Ir": [2.81, 2.81, 2.81, 2.81, 2.81, 2.82, 2.82, 2.82, 2.82, 2.82, 2.83, 2.83]}, "next_atom_beyond_those_A": 3.82, "Voronoi_volume_A3": 15.8, "from_the_nearest_Ir_site_A": 0.03, "Bader_charge_e": 1.68}, "emptiest_Ir_site_before_it_was_emptied": {"neighbours_A": {"Ir": [2.72, 2.72, 2.72, 2.72, 2.72, 2.72, 2.72, 2.72, 2.72, 2.72, 2.72, 2.72]}, "next_atom_beyond_those_A": 3.84, "Voronoi_volume_A3": 14.2}, "nearest_atom_to_that_site_now_A": 2.6, "Th_to_that_A": 4.68, "over_the_lowest_form_eV": {"r²SCAN": 1.18}}], "lowest_form_over_the_lowest_state_of_Th_here_eV": {"r²SCAN": 0.45, "PBEsol": 0.73, "RPBE": 0.51}, "main_hops": [{"hop": 1, "between_forms": ["A", "A"], "atoms_that_move_A": [["Th", 1.74]], "Th_at_the_top": {"neighbours_A": {"Ir": [2.58, 2.58, 2.58, 2.58]}, "next_atom_beyond_those_A": 3.07, "Voronoi_volume_A3": 19.2, "Bader_charge_e": 1.76}, "top_over_its_two_ends_eV": {"r²SCAN": [0.26, 0.26]}, "top_over_the_lowest_form_eV": {"r²SCAN": 0.26}}, {"hop": 2, "between_forms": ["A", "B"], "atoms_that_move_A": [["Ir", 2.57]], "Ir_at_the_top": {"neighbours_A": {"Ir": [2.47, 2.48, 2.52, 2.53, 2.87, 2.9, 2.99, 3.06], "Th": [3.1]}, "next_atom_beyond_those_A": 3.52, "Voronoi_volume_A3": 17.7, "Bader_charge_e": -0.05}, "top_over_its_two_ends_eV": {"r²SCAN": [2.54, 1.36]}, "top_over_the_lowest_form_eV": {"r²SCAN": 2.54}}], "lowest_route_in_any_direction": {"hops_in_a_repeat": 7, "repeat_A": 2.72, "highest_hop": 2, "migration_barrier_eV": {"r²SCAN": 2.54, "PBEsol": 2.65, "RPBE": 2.35}}}, {"defect": "Th as an interstitial, or on a site beside an interstitial Ir atom", "not_calculated": "The learned potential put this defect's forms, and any routes that it found, over 1 eV above another's."}], "at_the_boundary": [{"defect": "Th on a site", "searched": {"PET-MAD": {"starts": 22, "forms": 6}, "r²SCAN": {"forms": 1}}, "forms": [{"form": "A", "Th": {"height_A": 1.59, "neighbours_A": {"Ir": [2.72, 2.74, 2.84, 2.84, 2.85, 2.85, 2.87, 2.87, 3.15, 3.15, 3.21, 3.35, 3.35]}, "next_atom_beyond_those_A": 3.53, "Voronoi_volume_A3": 17.8, "from_the_nearest_Ir_site_A": 0.48, "Bader_charge_e": 1.82}, "over_the_lowest_form_eV": {"r²SCAN": 0.0}}]}, {"defect": "Th in place of Ir, with one Ir vacancy", "searched": {"PET-MAD": {"starts": 148, "forms": 119, "paths": 633}, "r²SCAN": {"forms": 15, "paths": 15, "further_tops_looked_at": 4}}, "forms": [{"form": "A", "Th": {"height_A": 1.25, "neighbours_A": {"Ir": [2.71, 2.75, 2.75, 2.96, 2.96, 2.99, 2.99, 3.2, 3.2, 3.24, 3.24]}, "next_atom_beyond_those_A": 3.49, "Voronoi_volume_A3": 20.2, "from_the_nearest_Ir_site_A": 1.01, "Bader_charge_e": 1.9}, "emptiest_Ir_site_before_it_was_emptied": {"height_A": 0.54, "neighbours_A": {"Ir": [2.62, 2.62, 2.67, 2.67, 2.69, 2.69, 2.69, 2.72, 2.72, 2.77]}, "next_atom_beyond_those_A": 3.5, "Voronoi_volume_A3": 15.2}, "nearest_atom_to_that_site_now_A": 1.74, "Th_to_that_A": 1.74, "over_the_lowest_form_eV": {"r²SCAN": 0.0}}, {"form": "B", "Th": {"height_A": 1.66, "neighbours_A": {"Ir": [2.68, 2.7, 2.78, 2.81, 2.91, 3.12, 3.15, 3.17, 3.18, 3.21, 3.34]}, "next_atom_beyond_those_A": 3.37, "Voronoi_volume_A3": 20.3, "from_the_nearest_Ir_site_A": 0.77, "Bader_charge_e": 1.88}, "emptiest_Ir_site_before_it_was_emptied": {"height_A": 2.01, "neighbours_A": {"Ir": [2.69, 2.69, 2.69, 2.72, 2.72, 2.72, 2.72, 2.74, 2.74, 2.77, 2.8]}, "next_atom_beyond_those_A": 3.81, "Voronoi_volume_A3": 15.3}, "nearest_atom_to_that_site_now_A": 2.1, "Th_to_that_A": 2.1, "over_the_lowest_form_eV": {"r²SCAN": 0.74}}, {"form": "C", "Th": {"height_A": 1.6, "neighbours_A": {"Ir": [2.72, 2.72, 2.83, 2.85, 2.85, 2.85, 2.87, 2.93, 3.12, 3.13, 3.17, 3.35, 3.38]}, "next_atom_beyond_those_A": 3.56, "Voronoi_volume_A3": 17.9, "from_the_nearest_Ir_site_A": 0.44, "Bader_charge_e": 1.81}, "emptiest_Ir_site_before_it_was_emptied": {"height_A": 0.54, "neighbours_A": {"Ir": [2.62, 2.62, 2.67, 2.67, 2.69, 2.69, 2.69, 2.72, 2.72, 2.77]}, "next_atom_beyond_those_A": 3.5, "Voronoi_volume_A3": 15.2}, "nearest_atom_to_that_site_now_A": 2.53, "Th_to_that_A": 3.6, "over_the_lowest_form_eV": {"r²SCAN": 1.97}}, {"form": "D", "Th": {"height_A": 0.44, "neighbours_A": {"Ir": [2.74, 2.76, 2.8, 2.81, 2.82, 2.84, 2.86, 2.87, 2.88, 2.95]}, "next_atom_beyond_those_A": 3.33, "Voronoi_volume_A3": 17.6, "from_the_nearest_Ir_site_A": 0.16, "Bader_charge_e": 1.75}, "emptiest_Ir_site_before_it_was_emptied": {"height_A": 2.01, "neighbours_A": {"Ir": [2.69, 2.69, 2.69, 2.72, 2.72, 2.72, 2.72, 2.74, 2.74, 2.77, 2.8]}, "next_atom_beyond_those_A": 3.81, "Voronoi_volume_A3": 15.3}, "nearest_atom_to_that_site_now_A": 2.44, "Th_to_that_A": 3.97, "over_the_lowest_form_eV": {"r²SCAN": 2.41}}], "lowest_form_over_the_lowest_state_of_Th_here_eV": {"r²SCAN": 0.0, "PBEsol": 0.0, "RPBE": 0.0}, "main_hops": [{"hop": 1, "between_forms": ["B", "B"], "atoms_that_move_A": [["Th", 1.41]], "Th_at_the_top": {"height_A": 1.61, "neighbours_A": {"Ir": [2.64, 2.64, 2.89, 2.91, 2.91, 2.97, 2.98, 3.07]}, "next_atom_beyond_those_A": 3.42, "Voronoi_volume_A3": 20.9, "Bader_charge_e": 1.87}, "top_over_its_two_ends_eV": {"r²SCAN": [0.09, 0.09]}, "top_over_the_lowest_form_eV": {"r²SCAN": 0.82}}, {"hop": 2, "between_forms": ["A", "C"], "atoms_that_move_A": [["Ir", 2.74]], "Ir_at_the_top": {"height_A": 0.05, "neighbours_A": {"Ir": [2.36, 2.51, 2.51, 2.65, 2.8, 2.93], "Th": [2.99]}, "next_atom_beyond_those_A": 3.05, "Voronoi_volume_A3": 18.2, "Bader_charge_e": -0.12}, "top_over_its_two_ends_eV": {"r²SCAN": [2.73, 0.76]}, "top_over_the_lowest_form_eV": {"r²SCAN": 2.73}}, {"hop": 3, "between_forms": ["A", "D"], "atoms_that_move_A": [["Ir", 2.76], ["Th", 1.9]], "Th_at_the_top": {"height_A": 0.42, "neighbours_A": {"Ir": [2.75, 2.77, 2.77, 2.79, 2.81, 2.82, 2.82, 2.87, 2.91, 3.02, 3.23]}, "next_atom_beyond_those_A": 3.66, "Voronoi_volume_A3": 17.5, "Bader_charge_e": 1.74}, "top_over_its_two_ends_eV": {"r²SCAN": [3.74, 1.33]}, "top_over_the_lowest_form_eV": {"r²SCAN": 3.74}}], "lowest_route_along_[1-10]": {"hops_in_a_repeat": 5, "repeat_A": {"[1-10]": 2.72, "[11-1]": 0.0}, "highest_hop": 2, "migration_barrier_eV": {"r²SCAN": 2.73, "PBEsol": 2.84, "RPBE": 2.47}}, "lowest_route_along_[11-1]": {"hops_in_a_repeat": 20, "repeat_A": {"[1-10]": 0.0, "[11-1]": 6.66}, "highest_hop": 3, "migration_barrier_eV": {"r²SCAN": 3.74, "PBEsol": 3.8, "RPBE": 3.41}}}, {"defect": "Th as an interstitial, or on a site beside an interstitial Ir atom", "not_calculated": "The learned potential put this defect's forms, and any routes that it found, over 1 eV above another's."}], "result": {"in the perfect crystal": {"carried_in_r²SCAN_by": "Th in place of Ir, with one Ir vacancy", "activation_energy_eV": {"r²SCAN": 3.0, "PBEsol": 3.38, "RPBE": 2.86}}, "along [1-10]": {"carried_in_r²SCAN_by": "Th in place of Ir, with one Ir vacancy", "activation_energy_eV": {"r²SCAN": 2.73, "PBEsol": 2.84, "RPBE": 2.47}}, "along [11-1]": {"carried_in_r²SCAN_by": "Th in place of Ir, with one Ir vacancy", "activation_energy_eV": {"r²SCAN": 3.74, "PBEsol": 3.8, "RPBE": 3.41}}, "segregation_energy_eV_negative_if_bound": {"r²SCAN": -2.19, "PBEsol": -1.93, "RPBE": -1.94}, "easiest_top_over_the_lowest_state_in_the_perfect_crystal_eV": {"r²SCAN": 0.54, "PBEsol": 0.91, "RPBE": 0.53}, "easiest_direction_less_the_perfect_crystal_eV": {"r²SCAN": -0.26, "PBEsol": -0.54, "RPBE": -0.39}, "agreement": "The methods agree on the sign. In r²SCAN, PBEsol and RPBE the activation energy is lower along the boundary. They span 0.28 eV, or 52% of the largest.", "with_the_segregation_energy_counted": {"about": "That difference plus the segregation energy is the change in the activation energy of the flux of Th, while it's dilute and in equilibrium with the perfect crystal. A strongly bound one soon fills its sites, and then gains less.", "easiest_direction_less_the_perfect_crystal_eV": {"r²SCAN": -2.46, "PBEsol": -2.47, "RPBE": -2.33}, "agreement": "The methods agree on the sign. In r²SCAN, PBEsol and RPBE that flux has a lower activation energy along the boundary. They span 0.14 eV, or 6% of the largest."}, "log10_rates": {"about": "The common logarithm of (kT/h) exp(−E/kT), per second, with that activation energy as E. The prefactor is assumed, and entropies and correlation are left out, so it may be off by a few powers of ten.", "at_100_C": {"easiest direction": {"r²SCAN": -24.0, "PBEsol": -25.5, "RPBE": -20.5, "spread": 5.0}, "perfect crystal": {"r²SCAN": -27.6, "PBEsol": -32.8, "RPBE": -25.7, "spread": 7.1}}, "at_400_C": {"easiest direction": {"r²SCAN": -7.3, "PBEsol": -8.1, "RPBE": -5.3, "spread": 2.8}, "perfect crystal": {"r²SCAN": -9.3, "PBEsol": -12.2, "RPBE": -8.3, "spread": 3.9}}}}, "structures": {"of": "Th in place of Ir, with one Ir vacancy, at the boundary, relaxed in r²SCAN", "cell_A": [[5.4376, 6.6597, 0.0], [-5.4376, 6.6597, 0.0], [0.0, 0.0, 25.5687]], "boundary_at_z_A": 12.78, "symbols": "Ir Ir Ir Ir Ir Ir Ir Ir Ir Ir Ir Ir Ir Ir Ir Ir Ir Ir Ir Ir Ir Ir Ir Ir Ir Ir Ir Ir Ir Ir Ir Ir Ir Ir Ir Ir Ir Ir Ir Ir Ir Ir Ir Ir Ir Ir Ir Ir Ir Ir Ir Ir Ir Ir Ir Ir Ir Ir Ir Ir Ir Ir Ir Ir Ir Ir Ir Ir Ir Ir Ir Ir Ir Ir Ir Ir Ir Ir Ir Ir Ir Ir Ir Ir Ir Ir Ir Ir Ir Ir Ir Ir Ir Ir Ir Ir Ir Ir Ir Ir Ir Ir Ir Ir Ir Ir Ir Ir Ir Ir Ir Ir Ir Ir Ir Ir Ir Ir Ir Ir Ir Ir Ir Ir Ir Ir Th", "lowest_form_A": [[-0.68, 8.27, 0.54], [-2.04, 12.76, 1.37], [-2.04, 9.43, 24.2], [-0.68, 11.6, 25.03], [2.04, 1.61, 0.54], [0.68, 6.1, 1.37], [0.68, 2.77, 24.2], [2.04, 4.94, 25.03], [2.04, 8.27, 0.54], [0.68, 12.76, 1.37], [0.68, 9.43, 24.2], [2.04, 11.6, 25.03], [4.76, 8.27, 0.54], [3.4, 12.76, 1.37], [3.4, 9.43, 24.2], [4.76, 11.6, 25.03], [-0.68, 10.52, 2.0], [-2.04, 8.33, 2.83], [-0.68, 12.77, 3.69], [-2.04, 10.55, 4.38], [-0.68, 8.35, 5.2], [-2.04, 12.8, 6.02], [-0.68, 10.57, 6.73], [-2.04, 8.35, 7.55], [-0.68, 12.81, 8.36], [-2.04, 10.6, 9.09], [-0.64, 8.43, 9.83], [-2.04, 12.81, 10.79], [-0.69, 10.55, 11.4], [-2.04, 11.65, 13.33], [-0.69, 7.22, 14.17], [-2.04, 9.42, 14.88], [-0.68, 11.63, 15.64], [-2.04, 7.21, 16.47], [-0.68, 9.41, 17.2], [-2.04, 11.62, 18.02], [-0.68, 7.18, 18.83], [-2.04, 9.42, 19.55], [-0.68, 11.64, 20.37], [-2.04, 7.19, 21.18], [-0.68, 9.41, 21.88], [-2.04, 11.65, 22.73], [-0.68, 7.19, 23.56], [2.04, 3.86, 2.0], [0.68, 1.67, 2.83], [2.04, 6.11, 3.69], [0.68, 3.9, 4.38], [2.04, 1.69, 5.2], [0.69, 6.14, 6.0], [2.04, 3.91, 6.73], [0.66, 1.69, 7.53], [2.03, 6.15, 8.36], [0.64, 3.97, 9.06], [1.99, 1.77, 9.83], [0.72, 6.11, 10.72], [2.04, 3.89, 11.4], [0.68, 1.74, 12.24], [0.67, 5.01, 13.34], [2.04, 0.56, 14.17], [0.69, 2.75, 14.79], [2.03, 4.97, 15.64], [0.66, 0.53, 16.51], [2.03, 2.75, 17.2], [0.68, 4.96, 18.03], [2.04, 0.52, 18.83], [0.68, 2.76, 19.55], [2.04, 4.98, 20.37], [0.68, 0.54, 21.18], [2.04, 2.75, 21.88], [0.68, 4.99, 22.73], [2.04, 0.53, 23.56], [2.04, 10.52, 2.0], [0.68, 8.33, 2.83], [2.04, 12.77, 3.69], [0.68, 10.56, 4.38], [2.04, 8.35, 5.2], [0.67, 12.8, 6.0], [2.04, 10.57, 6.73], [0.7, 8.35, 7.53], [2.05, 12.81, 8.38], [0.72, 10.63, 9.06], [2.04, 8.36, 9.92], [0.63, 12.77, 10.73], [2.03, 10.56, 11.38], [0.68, 8.4, 12.24], [0.68, 11.67, 13.34], [2.02, 7.18, 14.15], [0.66, 9.41, 14.79], [2.02, 11.62, 15.68], [0.69, 7.19, 16.51], [2.03, 9.41, 17.21], [0.68, 11.62, 18.03], [2.04, 7.18, 18.82], [0.68, 9.42, 19.55], [2.04, 11.64, 20.36], [0.68, 7.2, 21.18], [2.04, 9.41, 21.88], [0.68, 11.64, 22.73], [2.04, 7.19, 23.56], [4.76, 10.52, 2.0], [3.4, 8.33, 2.83], [4.75, 12.77, 3.69], [3.4, 10.56, 4.39], [4.76, 8.35, 5.2], [3.4, 12.8, 6.03], [4.75, 10.57, 6.73], [3.4, 8.35, 7.55], [4.74, 12.81, 8.38], [3.4, 10.61, 9.08], [4.75, 8.36, 9.92], [4.76, 10.56, 11.39], [3.4, 8.39, 12.24], [3.4, 11.52, 13.43], [4.77, 7.18, 14.15], [3.4, 9.35, 14.88], [4.76, 11.62, 15.68], [3.4, 7.19, 16.49], [4.76, 9.41, 17.21], [3.4, 11.63, 18.02], [4.76, 7.18, 18.82], [3.4, 9.42, 19.55], [4.76, 11.64, 20.36], [3.4, 7.2, 21.17], [4.76, 9.41, 21.88], [3.4, 11.65, 22.73], [4.76, 7.19, 23.56], [-2.04, 6.79, 11.54]], "top_of_the_easiest_route_A": [[-0.68, 8.27, 0.54], [-2.04, 12.76, 1.37], [-2.04, 9.43, 24.2], [-0.68, 11.6, 25.03], [2.04, 1.61, 0.54], [0.68, 6.1, 1.37], [0.68, 2.77, 24.2], [2.04, 4.94, 25.03], [2.04, 8.27, 0.54], [0.68, 12.76, 1.37], [0.68, 9.43, 24.2], [2.04, 11.6, 25.03], [4.76, 8.27, 0.54], [3.4, 12.76, 1.37], [3.4, 9.43, 24.2], [4.76, 11.6, 25.03], [-0.68, 10.53, 1.99], [-2.04, 8.34, 2.83], [-0.67, 12.8, 3.69], [-2.04, 10.58, 4.36], [-0.68, 8.38, 5.19], [-2.04, 12.84, 6.0], [-0.67, 10.61, 6.7], [-2.03, 8.39, 7.55], [-0.68, 12.87, 8.32], [-2.05, 10.65, 9.0], [-0.63, 8.51, 9.87], [-2.07, 12.94, 10.78], [-0.66, 10.84, 11.15], [-2.02, 11.6, 13.33], [-0.67, 7.1, 14.22], [-2.07, 9.34, 14.94], [-0.68, 11.59, 15.66], [-2.06, 7.14, 16.5], [-0.69, 9.37, 17.23], [-2.05, 11.59, 18.03], [-0.68, 7.15, 18.83], [-2.05, 9.39, 19.56], [-0.69, 11.61, 20.37], [-2.04, 7.17, 21.18], [-0.68, 9.39, 21.89], [-2.04, 11.64, 22.74], [-0.68, 7.18, 23.56], [2.04, 3.87, 1.99], [0.68, 1.69, 2.83], [2.04, 6.13, 3.68], [0.68, 3.92, 4.36], [2.05, 1.72, 5.2], [0.69, 6.18, 5.99], [2.04, 3.95, 6.69], [0.67, 1.76, 7.53], [2.03, 6.21, 8.33], [0.65, 4.02, 9.03], [2.01, 1.83, 9.82], [0.76, 6.11, 10.67], [2.07, 3.92, 11.39], [0.7, 1.76, 12.24], [0.67, 4.99, 13.35], [2.04, 0.48, 14.16], [0.69, 2.69, 14.82], [2.03, 4.91, 15.66], [0.66, 0.48, 16.5], [2.01, 2.71, 17.25], [0.68, 4.92, 18.04], [2.03, 0.49, 18.83], [0.66, 2.72, 19.59], [2.04, 4.95, 20.37], [0.67, 0.51, 21.18], [2.04, 2.73, 21.89], [0.68, 4.98, 22.74], [2.04, 0.52, 23.56], [2.04, 10.53, 1.99], [0.69, 8.35, 2.83], [2.05, 12.79, 3.68], [0.69, 10.58, 4.36], [2.04, 8.38, 5.19], [0.68, 12.83, 5.99], [2.06, 10.61, 6.69], [0.7, 8.41, 7.54], [2.07, 12.86, 8.36], [0.76, 10.68, 9.01], [2.03, 8.41, 9.93], [0.66, 12.92, 10.67], [2.0, 10.57, 11.38], [-0.91, 9.1, 12.73], [0.7, 11.62, 13.34], [2.04, 7.15, 14.11], [0.65, 9.33, 14.85], [2.02, 11.56, 15.69], [0.69, 7.14, 16.5], [2.02, 9.36, 17.23], [0.67, 11.59, 18.04], [2.03, 7.14, 18.83], [0.67, 9.39, 19.56], [2.03, 11.61, 20.37], [0.68, 7.17, 21.18], [2.03, 9.39, 21.89], [0.67, 11.64, 22.74], [2.04, 7.18, 23.57], [4.76, 10.53, 1.99], [3.4, 8.34, 2.82], [4.76, 12.79, 3.68], [3.41, 10.58, 4.36], [4.76, 8.38, 5.2], [3.41, 12.84, 6.02], [4.76, 10.62, 6.71], [3.4, 8.39, 7.54], [4.76, 12.88, 8.39], [3.4, 10.66, 9.07], [4.75, 8.43, 9.9], [4.79, 10.58, 11.37], [3.4, 8.46, 12.23], [3.4, 11.46, 13.45], [4.75, 7.14, 14.11], [3.38, 9.29, 14.89], [4.76, 11.53, 15.7], [3.38, 7.13, 16.48], [4.75, 9.35, 17.24], [3.39, 11.58, 18.02], [4.74, 7.15, 18.82], [3.39, 9.38, 19.58], [4.75, 11.61, 20.37], [3.4, 7.17, 21.18], [4.75, 9.39, 21.89], [3.39, 11.64, 22.74], [4.76, 7.18, 23.57], [-2.03, 6.65, 11.42]]}, "notes_on_the_results": {"doubts": ["For Th in place of Ir, with one Ir vacancy, at the boundary: in this narrow cell it can travel through its periodic image, by a closed row of displaced atoms or by leaving a part of itself behind, which is no lone defect's route. Such forms, and the hops whose proposed paths do so, were set aside. "]}, "run_times": ["search for forms and paths on the learned potential PET-MAD, 24 runs (107 to 128 atoms): 3 to 3,549 s each on 8 vCPUs (AMD EPYC, Intel Xeon).", "search for forms and paths on the learned potential PET-MAD, 3 runs (127 to 129 atoms): 1,825 to 4,927 s each on 16 vCPUs (AMD EPYC, Intel Xeon).", "r²SCAN relaxations of forms, paths and saddles in the DFT code, 36 runs (127 to 128 atoms): 230 to 2,531 s each on 16 vCPUs (AMD EPYC, AMD EPYC 9755, Intel Xeon, Intel Xeon 6975P-C, Intel Xeon Platinum 8259CL).", "r²SCAN single point, with a search for lower electronic states, in the DFT code, 6 runs (107 to 128 atoms): 349 to 1,205 s each on 16 vCPUs (AMD EPYC, Intel Xeon, Intel Xeon 6975P-C).", "PBEsol stresses of the perfect crystal, for its lattice, in the DFT code (1 atoms): 5 s on 16 vCPUs (AMD EPYC).", "PBEsol single point, with a search for lower electronic states, in the DFT code, 4 runs (127 to 128 atoms): 23 to 41 s each on one H100.", "RPBE stresses of the perfect crystal, for its lattice, in the DFT code (1 atoms): 5 s on 16 vCPUs (AMD EPYC).", "RPBE single point, with a search for lower electronic states, in the DFT code, 4 runs (127 to 128 atoms): 24 to 37 s each on one H100.", "r²SCAN single point, with a search for lower electronic states, in the DFT code, 7 runs (127 atoms): 55 to 71 s each on one H100.", "r²SCAN single point, with a search for lower electronic states, in the DFT code, 2 runs (108 to 128 atoms): 49 to 52 s each on one H200.", "PBEsol single point, with a search for lower electronic states, in the DFT code (128 atoms): 22 s on one H200.", "RPBE single point, with a search for lower electronic states, in the DFT code (128 atoms): 20 s on one H200.", "r²SCAN relaxations of forms, paths and saddles in the DFT code, 5 runs (107 to 108 atoms): 714 to 2,849 s each on 8 vCPUs (Intel Xeon).", "PBEsol single point, with a search for lower electronic states, in the DFT code, 4 runs (107 to 108 atoms): 213 to 287 s each on 8 vCPUs (AMD EPYC, AMD EPYC 9755).", "RPBE single point, with a search for lower electronic states, in the DFT code, 4 runs (107 to 108 atoms): 240 to 926 s each on 8 vCPUs (AMD EPYC, AMD EPYC 9755, Intel Xeon)."]}